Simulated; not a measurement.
{"material": "amorphous SiO₂/largely crystalline HfO₂ with an oxide layer of 75% Sr and 25% B", "family": "dipole layers between amorphous silica and largely crystalline hafnia", "design": {"dopant": "B", "codopant": "Sr", "share": 75}, "added_cations_1e14_per_cm2": {"B": 1.81, "Sr": 5.44}, "method": "Learned potentials made this structure. NEP89 quenched the two films, and PET-MAD relaxed them, and then, with every mass set to 25 u, melted the middle of the stack at 5000 K, held it at 3200 K for 4.5 ps, cooled it to 1400 K in 9 ps and then to 100 K, and relaxed it. r²SCAN at 500 eV (PAW, Γ point, dipole correction) then relaxed it for up to 12 steps, towards 0.12 eV/Å. Atoms tagged 0 stayed where the potentials put them, and those tagged 2 moved as one body. The undoped stacks' and crystalline oxides' values were calculated beforehand in the DFT code, with the same PAW files. A threshold shift is the vacuum step of a blank, which is the same stack with a layer of HfO₂, less this stack's.", "check_against_measurements": "This method missed its check: for six elements, differences between mean shifts were 0.32 V off, where 0.25 was allowed and predicting no change gives 0.44. That supports a large change's direction, and not its size. The other quantities are unchecked. No measured shift was compared for B. Measured with Sr alone, in other stacks: the most negative of five caps of unknown dose (Kirsch et al., Applied Physics Letters, 2008), whose shifts were 0.25 to 0.6 V in size (Sivasubramani et al., VLSI Symposium 2007).", "limits": "There is no silicon channel, gate metal or fixed charge, and the layer was put at the interface by hand. The potentials have no explicit long-range electrostatics. PET-MAD's energies favour large dipoles more than r²SCAN's do, so it probably exaggerates differences between layers. The slab's free faces can set its gap. The melt's height is fixed by an assumed volume for each oxide, which the added thickness mostly repeats.", "note": "This is one small glass. Its step scatters from glass to glass by 0.6 to 1.2 V, depending on the layer, so only the mean of many is a prediction. A state's shares are as the DFT code divides it among the atoms, and another division would give other shares.", "zero_of_the_shifts": "The blank only adds HfO₂ to HfO₂, which should shift nothing, yet its vacuum step lies 0.26 ± 0.05 V from that of the stack with no layer, for an unknown cause. So the zero of these shifts is unsure by about that much, and those from the blank were mostly more negative than the measured ones.", "threshold_shift_of_all_cells_V": {"mean": -0.932, "standard_error": 0.089, "cells": 127, "mean_from_the_stack_with_no_layer": -0.661}, "r2SCAN": {"vacuum_step_hafnia_less_silica_eV": -1.065, "slab_gap_eV": 4.253, "highest_filled_state_shares": {"O": 0.94, "Si": 0.03, "Hf": 0.01, "Sr": 0.02, "B": 0.0}, "lowest_empty_state_shares": {"O": 0.4, "Si": 0.0, "Hf": 0.59, "Sr": 0.0, "B": 0.0}, "threshold_shift_V": -0.726, "largest_force_left_eV_per_angstrom": 2.138, "dopants": {"B": {"effective_coordination_number": 2.46, "oxygen_bond_angstrom": 1.342, "share_of_its_oxygens_on_Si": 0.2, "share_of_its_oxygens_on_Hf": 0.6}, "Sr": {"effective_coordination_number": 5.69, "oxygen_bond_angstrom": 2.575, "share_of_its_oxygens_on_Si": 0.63, "share_of_its_oxygens_on_Hf": 0.33}}, "Si_O_Si_bridges": 44, "oxygens_on_one_Si": 8, "O_O_bonds": 0}, "structure_from_the_learned_potentials": {"cell_angstrom": [10.5, 10.5, 29.0], "elements": "O O Si O Si O Si O O O O Si O Si O O Si O O O O O O Si O O O O Si O O O Si Si Si O O Si O O Si O Si O O Si Si O O Si O Si Si O Si Si O O O O O O O O O O O Si O O Si Si Hf O O Hf O Hf Hf O O O O O O Hf O Hf O O O O O Hf Hf O Hf Hf O O Hf Hf O O Hf Hf Hf O O Hf O Hf O O O O O O Hf Hf O O O Hf O Hf O O O O O O O O O O O O Hf O O O Hf Hf O O O Sr O B O Sr Sr Sr Sr O B O O O Sr", "tags": "11100011000100101010111111001111011110100100110001010000101110011011010122222211221222221121222212211121121121211122221212121121112111112112112111111111111111111", "positions_angstrom": [[7.125, 3.281, 10.898], [1.198, 7.432, 9.834], [1.425, 7.728, 11.437], [10.055, 2.446, 9.054], [4.059, 4.326, 6.104], [10.076, 6.903, 7.896], [3.797, 7.952, 9.947], [7.105, 2.584, 13.572], [9.13, 8.247, 6.017], [6.52, 6.773, 7.859], [8.006, 0.011, 5.949], [3.657, 1.976, 11.956], [5.602, 4.932, 6.038], [1.937, 6.441, 5.796], [0.492, 9.084, 11.637], [5.473, 0.71, 6.686], [8.678, 5.603, 13.244], [7.048, 4.171, 8.091], [5.464, 1.523, 15.4], [9.766, 10.467, 7.802], [9.231, 0.36, 10.3], [5.374, 8.089, 9.777], [3.995, 1.158, 10.567], [3.036, 0.518, 9.419], [4.839, 3.955, 9.699], [8.828, 6.927, 12.368], [3.003, 5.303, 5.258], [2.064, 6.485, 7.421], [9.752, 10.144, 11.657], [7.086, 5.11, 13.128], [2.03, 3.797, 9.483], [6.345, 7.951, 12.554], [3.913, 1.186, 6.53], [7.731, 8.016, 11.773], [6.467, 4.311, 9.691], [4.881, 1.567, 12.959], [3.105, 8.02, 11.442], [9.46, 9.825, 6.312], [6.638, 5.718, 10.379], [7.665, 1.368, 8.144], [1.809, 9.397, 6.053], [7.886, 8.074, 10.127], [6.841, 5.403, 7.035], [6.835, 9.361, 8.062], [8.435, 9.437, 12.322], [0.974, 2.598, 9.893], [6.793, 7.977, 8.918], [0.389, 10.054, 5.528], [3.007, 0.001, 5.821], [5.49, 2.559, 14.186], [3.948, 2.685, 5.812], [3.439, 4.64, 9.169], [1.074, 7.456, 8.256], [0.328, 6.162, 5.491], [9.141, 1.09, 8.818], [9.542, 6.713, 6.369], [2.354, 1.164, 12.664], [3.537, 4.511, 7.585], [3.335, 3.532, 11.974], [9.149, 4.129, 12.652], [3.568, 6.25, 9.66], [3.166, 1.264, 7.976], [1.465, 8.93, 7.616], [0.616, 2.811, 11.466], [3.282, 9.401, 9.311], [2.218, 7.992, 5.291], [1.205, 6.553, 12.45], [7.574, 3.645, 12.419], [8.254, 5.712, 6.256], [1.554, 1.06, 9.829], [6.946, 0.243, 7.192], [0.883, 1.88, 12.767], [9.81, 8.779, 23.305], [2.806, 2.281, 21.736], [8.055, 4.685, 23.731], [8.058, 0.871, 22.216], [9.804, 2.284, 21.733], [4.557, 0.871, 22.219], [4.578, 5.094, 18.499], [8.041, 1.131, 20.097], [2.806, 7.529, 21.72], [1.058, 9.923, 23.737], [8.071, 8.868, 19.612], [8.061, 9.928, 23.737], [9.808, 5.002, 21.917], [6.308, 8.78, 23.309], [6.306, 10.256, 21.927], [1.06, 6.117, 22.199], [6.226, 3.926, 18.077], [8.244, 3.635, 19.52], [4.554, 9.927, 23.742], [1.037, 8.881, 19.775], [9.813, 7.53, 21.717], [2.808, 3.535, 23.318], [6.307, 3.538, 23.313], [8.056, 2.242, 23.689], [2.78, 2.54, 19.509], [9.806, 3.536, 23.315], [9.809, 10.256, 21.921], [6.274, 6.407, 18.046], [4.585, 10.348, 18.491], [7.915, 5.172, 18.268], [4.559, 2.24, 23.693], [4.527, 3.632, 19.9], [6.318, 7.787, 19.567], [1.058, 0.87, 22.215], [9.764, 2.296, 19.661], [1.12, 6.345, 19.996], [1.058, 7.481, 23.675], [9.819, 7.745, 19.551], [1.058, 4.679, 23.733], [1.235, 5.267, 18.172], [3.916, 9.453, 15.144], [6.161, 9.128, 17.949], [6.308, 5.003, 21.911], [8.061, 7.487, 23.671], [6.303, 2.282, 21.732], [2.81, 5.0, 21.919], [2.79, 7.827, 19.603], [8.058, 6.12, 22.197], [2.899, 6.47, 18.066], [4.559, 4.684, 23.733], [8.0, 6.355, 20.029], [2.808, 8.778, 23.307], [1.082, 1.138, 19.975], [7.967, 10.25, 18.0], [1.054, 2.236, 23.69], [4.577, 6.372, 20.068], [2.858, 9.243, 18.062], [6.319, 1.103, 18.155], [6.31, 7.532, 21.719], [4.57, 8.916, 19.927], [9.788, 6.246, 18.134], [2.932, 1.235, 17.992], [9.906, 9.048, 17.893], [2.915, 3.977, 17.966], [4.561, 7.486, 23.671], [4.659, 3.91, 14.336], [6.346, 2.488, 19.58], [2.808, 10.254, 21.924], [8.168, 10.157, 16.006], [4.534, 1.14, 20.066], [4.558, 6.118, 22.198], [1.077, 10.345, 18.173], [0.944, 0.101, 16.189], [0.821, 3.617, 19.288], [10.18, 0.749, 12.812], [2.036, 4.804, 13.775], [8.789, 4.374, 16.508], [2.982, 8.594, 15.197], [2.053, 7.75, 15.174], [10.196, 8.605, 15.483], [4.987, 5.876, 12.088], [2.912, 1.358, 15.432], [6.224, 9.972, 14.233], [9.386, 5.863, 14.706], [9.762, 5.058, 15.838], [0.872, 2.642, 14.185], [9.652, 1.211, 17.992], [0.587, 5.006, 16.171], [9.446, 1.78, 15.567]]}, "structure_after_r2SCAN": {"cell_angstrom": [10.5, 10.5, 29.0], "elements": "O O Si O Si O Si O O O O Si O Si O O Si O O O O O O Si O O O O Si O O O Si Si Si O O Si O O Si O Si O O Si Si O O Si O Si Si O Si Si O O O O O O O O O O O Si O O Si Si Hf O O Hf O Hf Hf O O O O O O Hf O Hf O O O O O Hf Hf O Hf Hf O O Hf Hf O O Hf Hf Hf O O Hf O Hf O O O O O O Hf Hf O O O Hf O Hf O O O O O O O O O O O O Hf O O O Hf Hf O O O Sr O B O Sr Sr Sr Sr O B O O O Sr", "tags": "11100011000100101010111111001111011110100100110001010000101110011011010122222211221222221121222212211121121121211122221212121121112111112112112111111111111111111", "positions_angstrom": [[7.062, 3.161, 10.8], [1.212, 7.375, 9.838], [1.469, 7.712, 11.427], [10.055, 2.446, 9.054], [4.059, 4.326, 6.104], [10.076, 6.903, 7.896], [3.815, 7.94, 9.934], [7.197, 2.416, 13.462], [9.13, 8.247, 6.017], [6.52, 6.773, 7.859], [8.006, 0.011, 5.949], [3.748, 1.975, 11.852], [5.602, 4.932, 6.038], [1.937, 6.441, 5.796], [0.567, 9.088, 11.578], [5.473, 0.71, 6.686], [8.704, 5.428, 13.054], [7.048, 4.171, 8.091], [5.554, 1.216, 15.216], [9.766, 10.467, 7.802], [9.204, 0.33, 10.269], [5.397, 8.072, 9.798], [4.059, 1.192, 10.445], [3.041, 0.504, 9.396], [4.844, 3.975, 9.672], [8.883, 6.8, 12.259], [3.003, 5.303, 5.258], [2.064, 6.485, 7.421], [9.797, 10.105, 11.579], [7.109, 4.951, 13.035], [2.04, 3.804, 9.449], [6.433, 7.85, 12.451], [3.913, 1.186, 6.53], [7.82, 7.925, 11.688], [6.473, 4.272, 9.667], [4.956, 1.523, 12.821], [3.133, 7.983, 11.43], [9.46, 9.825, 6.312], [6.712, 5.666, 10.361], [7.665, 1.368, 8.144], [1.809, 9.397, 6.053], [7.948, 8.034, 10.054], [6.841, 5.403, 7.035], [6.835, 9.361, 8.062], [8.544, 9.322, 12.263], [0.996, 2.598, 9.851], [6.793, 7.977, 8.918], [0.389, 10.054, 5.528], [3.007, 0.001, 5.821], [5.606, 2.36, 14.122], [3.948, 2.685, 5.812], [3.447, 4.646, 9.16], [1.074, 7.456, 8.256], [0.328, 6.162, 5.491], [9.141, 1.09, 8.818], [9.542, 6.713, 6.369], [2.444, 1.119, 12.487], [3.537, 4.511, 7.585], [3.466, 3.54, 11.931], [9.142, 3.992, 12.385], [3.579, 6.256, 9.634], [3.166, 1.264, 7.976], [1.465, 8.93, 7.616], [0.714, 2.838, 11.425], [3.289, 9.384, 9.31], [2.218, 7.992, 5.291], [1.18, 6.646, 12.544], [7.574, 3.488, 12.304], [8.254, 5.712, 6.256], [1.555, 1.045, 9.799], [6.946, 0.243, 7.192], [0.988, 1.841, 12.664], [9.978, 7.881, 22.64], [2.974, 1.384, 21.071], [8.223, 3.788, 23.066], [8.226, -0.026, 21.551], [9.972, 1.386, 21.068], [4.725, -0.026, 21.554], [4.746, 4.185, 17.755], [8.221, 0.226, 19.416], [2.974, 6.631, 21.054], [1.226, 9.026, 23.072], [8.26, 7.974, 19.013], [8.229, 9.03, 23.072], [9.976, 4.104, 21.252], [6.476, 7.882, 22.644], [6.474, 9.358, 21.262], [1.228, 5.219, 21.534], [6.421, 3.027, 17.43], [8.421, 2.745, 18.86], [4.722, 9.029, 23.077], [1.226, 8.007, 19.148], [9.981, 6.632, 21.052], [2.976, 2.637, 22.652], [6.475, 2.64, 22.648], [8.224, 1.344, 23.023], [2.956, 1.649, 18.907], [9.974, 2.638, 22.65], [9.977, 9.358, 21.256], [6.421, 5.526, 17.366], [4.77, 9.444, 17.732], [8.055, 4.314, 17.663], [4.727, 1.342, 23.028], [4.677, 2.763, 19.192], [6.479, 6.892, 18.897], [1.226, -0.027, 21.55], [9.945, 1.454, 19.044], [1.329, 5.473, 19.376], [1.226, 6.583, 23.01], [9.996, 6.907, 18.921], [1.226, 3.782, 23.068], [1.401, 4.396, 17.624], [4.322, 9.114, 15.418], [6.422, 8.239, 17.299], [6.476, 4.105, 21.246], [8.229, 6.589, 23.005], [6.471, 1.384, 21.067], [2.978, 4.102, 21.254], [2.975, 6.92, 18.941], [8.226, 5.222, 21.532], [3.064, 5.544, 17.416], [4.727, 3.786, 23.068], [8.097, 5.465, 19.395], [2.976, 7.88, 22.642], [1.238, 0.251, 19.368], [8.191, 9.404, 17.451], [1.222, 1.339, 23.025], [4.747, 5.468, 19.378], [2.964, 8.266, 17.339], [6.5, 0.202, 17.5], [6.478, 6.635, 21.053], [4.723, 8.031, 19.183], [9.942, 5.334, 17.655], [3.051, 0.299, 17.464], [10.088, 8.19, 17.228], [3.037, 3.028, 17.239], [4.729, 6.588, 23.005], [4.795, 3.701, 14.448], [6.491, 1.583, 18.912], [2.976, 9.356, 21.258], [8.386, 9.553, 15.462], [4.728, 0.254, 19.382], [4.726, 5.221, 21.533], [1.223, 9.504, 17.557], [1.219, -0.596, 15.593], [1.015, 2.734, 18.706], [10.25, 0.736, 12.675], [2.359, 4.764, 13.791], [9.02, 3.689, 15.881], [3.416, 8.176, 15.436], [2.733, 7.229, 14.866], [10.525, 8.036, 14.644], [5.071, 5.879, 12.04], [3.006, 1.099, 15.181], [6.404, 9.69, 14.141], [9.453, 5.615, 14.49], [9.92, 4.589, 15.392], [1.005, 2.492, 14.114], [9.903, 0.354, 17.402], [0.75, 4.602, 15.669], [9.501, 1.259, 15.148]]}, "run_times": ["melt and quench of 2 cells with the learned potential PET-MAD, 64 runs (161 atoms): 2,542 to 6,473 s each on 4 vCPUs (AMD EPYC, Intel Xeon).", "r²SCAN relaxation, 127 runs (161 atoms): 115 to 875 s each on 16 vCPUs (AMD EPYC, Intel Xeon).", "HSE06 single point, 4 runs (161 atoms): 391 to 465 s each on 16 vCPUs (AMD EPYC)."]}